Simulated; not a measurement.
{"formula": "AgPdCl2F4", "space_group": "P-1", "property": "relaxed structure and formation energy", "method": {"name": "r²SCAN", "program": "dft", "known_error": "On oxides and halides in our tests, it missed measured formation enthalpies by 0.07 eV per atom and volumes by 1% on average. Its competing phases and elements may have used any of our builds. Put on one zero, their energies agreed within 0.13 meV per atom in nine of ten, but about one magnetic run in fifty ended in another state."}, "notes": ["DFT took every step of the relaxation. No distortion of lower symmetry was looked for, except any that an order of spins or orbitals brings, so the crystal may be unstable against one.", "The hull is built from a list of measured and predicted phases of these elements, in the same method. Most of those were relaxed by a learned potential and then loosely by DFT, which in a few left the potential's cell as it was.", "In our tests the cohesive energies of 22 transition metals missed by 0.4 eV per atom on average, and a compound carries its elements' errors in proportion.", "The states at the Fermi level are averaged over about 0.1 eV.", "A label such as F1 counts that element's sites, in the structure's order.", "Our list of phases has no other structure of this formula, so none was compared.", "Without a U, r²SCAN can turn an insulating oxide or halide with moments into a metal.", "r²SCAN can give a metal moments that are too large, or that the real one lacks, and can choose the wrong order."], "caution": "Some of these results are doubtful; see the notes after them.", "structure": {"cell": {"a": 4.936, "b": 5.618, "c": 5.629, "alpha": 69.83, "beta": 64.78, "gamma": 68.21}, "sites": [["Ag", "1a", 0, 0, 0], ["Pd", "1h", 0.5, 0.5, 0.5], ["Cl", "2i", 0.5026, 0.7492, 0.75], ["F", "2i", 0.1825, 0.3553, 0.806], ["F", "2i", 0.1928, 0.7848, 0.3709]], "relaxed_in": "r²SCAN", "before_relaxation": {"source": "a calculated one, made by putting other elements into a structure from the Materials Project or the Crystallography Open Database and relaxing it with the learned potential PET-OMat", "space_group": "P-1", "cell": {"a": 5.231, "b": 5.774, "c": 5.903, "alpha": 65.25, "beta": 64.06, "gamma": 64.64}, "sites": [["Ag", "1a", 0, 0, 0], ["Pd", "1h", 0.5, 0.5, 0.5], ["Cl", "2i", 0.4778, 0.7399, 0.7429], ["F", "2i", 0.1632, 0.3784, 0.7756], ["F", "2i", 0.2317, 0.8166, 0.3269]]}}, "values": {"formation_energy_eV_per_atom": -1.09, "energy_above_hull_meV_per_atom": 34, "cohesive_energy_eV_per_atom": 2.73, "band_gap_eV": 0.0, "states_at_fermi_level_per_eV_per_atom": 0.26, "unenhanced_sommerfeld_coefficient_mJ_per_K2_per_mol_of_atoms": 0.62, "density_g_per_cm3": 4.69, "volume_Å3_per_atom": 15.98, "magnetic_order": "ferromagnetic", "kind_of_order_is_decided_in_this_method": false, "net_moment_μB_per_formula_unit": 0.99, "dimensions_of_bonding": 3, "is_polar": false, "nearest_neighbours_Å": {"Pd–F": 1.93, "Ag–F": 2.23, "Pd–Cl": 2.31}, "neighbours": {"Ag": "4 F (2 at 2.23 and 2 at 2.41 Å) and 2 Cl at 2.43 Å [AgF₄Cl₂ octahedron, uneven bonds, angles 76 to 104°]", "Pd": "4 F (2 at 1.93 and 2 at 1.94 Å) and 2 Cl at 2.31 Å [PdF₄Cl₂ octahedron]", "Cl": "1 Pd at 2.31 Å and 1 Ag at 2.43 Å (Pd–Cl–Ag 117°)", "F1": "1 Pd at 1.94 Å and 1 Ag at 2.23 Å (Pd–F–Ag 143°)", "F2": "1 Pd at 1.93 Å and 1 Ag at 2.41 Å (Pd–F–Ag 145°)"}, "shortest_distances_of_other_pairs_Å": {"Ag–Pd": 3.96}, "lowest_mixture_of_other_formulas": [{"formula": "Ag2PdF6", "space_group": "P4_2/mnm", "share_of_atoms": 0.562, "formation_energy_eV_per_atom": -1.435, "structure_is_from": "OQMD"}, {"formula": "Cl2", "space_group": "Cmce", "share_of_atoms": 0.188, "formation_energy_eV_per_atom": -0.108, "structure_is_from": "the Materials Project"}, {"formula": "PdF3", "space_group": "R-3", "share_of_atoms": 0.167, "formation_energy_eV_per_atom": -1.483, "structure_is_from": "our own calculations"}, {"formula": "PdCl3", "space_group": "C2/c", "share_of_atoms": 0.083, "formation_energy_eV_per_atom": -0.596, "structure_is_by_analogy": true}], "energy_above_that_mixture_meV_per_atom": 34}, "notes_on_the_results": {"notes": ["Through its 2 Cl and 4 F, Ag shares corners with 6 Pd. Through its 2 Cl and 4 F, Pd shares corners with 6 Ag.", "The formation energy is relative to fcc Ag, fcc Pd (ferromagnetic in r²SCAN, unlike the real metal; the moments lower that metal by about 10 meV per Pd atom), Cl₂ molecules and F₂ molecules.", "The magnetic order is undecided, since the lowest states are too close to rank with confidence.", "It has no gap, as the valence and conduction bands overlap, by at least 0.32 eV."]}, "run_times": {"relaxation_and_ground_state": ["r²SCAN single point, 4 runs (8 atoms): from 8 s (210 k-points, light settings) to 14 s (80 k-points, spin-polarised) on 4 vCPUs, summing to 48 s.", "r²SCAN single point, 43 runs (spin-polarised): from 6 s (8 atoms, 210 k-points, light settings) to 60 s (16 atoms, 360 k-points) on 16 vCPUs, summing to 9.5 min.", "r²SCAN relaxation, 8 runs (spin-polarised): from 10 s (8 atoms, 144 k-points, 2 steps) to 60 s (16 atoms, 400 k-points, 6 steps) on 16 vCPUs (AMD EPYC), summing to 4.7 min.", "r²SCAN single point with band energies, 5 runs (8 atoms, 800 k-points, spin-polarised): from 21 s (bands at 30 k-points) to 32 s (bands at 894 k-points) on 16 vCPUs (AMD EPYC), summing to 2.1 min.", "Together these used 4.4 vCPU-hours."]}}